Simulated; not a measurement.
{"formula": "TaNbMn2", "space_group": "P4/mmm", "property": "electric field gradients and quadrupole couplings", "method": {"name": "r²SCAN", "program": "dft", "known_error": "In our tests on 74 crystals, 83 quadrupole couplings of various elements lay typically 10% from the measured ones, and within 25% four times in five, though small ones can be far off."}, "notes": ["The gradients are for atoms at rest. Vzz is the tensor's principal value of largest size. A coupling is the size of eQVzz/h, for the isotope's tabulated quadrupole moment Q (Stone, IAEA, INDC(NDS)-0833, 2021).", "Spin–orbit coupling is left out, which can move the gradients at and beside Ta. In our tests it moved some heavy elements' by next to nothing, and Bi's in Bi₂Se₃ by over half."], "caution": "Some of these results are doubtful; see the notes after them.", "structure": {"cell": {"a": 3.047, "c": 6.098}, "sites": [["Ta", "1a", 0, 0, 0], ["Nb", "1b", 0, 0, 0.5], ["Mn", "2h", 0.5, 0.5, 0.2495]], "relaxed_in": "r²SCAN", "starting_structure": "a calculated one from the Alexandria database"}, "values": {"sites": {"Ta": {"Vzz_1e21_V_per_m2": 0.45, "asymmetry": 0.0, "isotope": "181Ta", "quadrupole_coupling_size_MHz": 34.3, "highest_NQR_line_MHz": 7.36}, "Nb": {"Vzz_1e21_V_per_m2": -0.18, "asymmetry": 0.0, "Vzz_axis": "along c", "isotope": "93Nb", "quadrupole_coupling_size_MHz": 1.4, "highest_NQR_line_MHz": 0.234}, "Mn": {"Vzz_1e21_V_per_m2": 0.03}}}, "ground_state": {"method": "r²SCAN", "program": "dft", "energy_above_hull_meV_per_atom": 32, "magnetic_order": "none"}, "notes_on_the_results": {"notes": ["At Nb, a coarser mesh of k-points changes the gradient by 6%.", "By Löwdin's projections, Nb's d orbitals hold 4.36 electrons, and dxy + dx²−y² − (dxz + dyz)/2 − dz² is +0.01, with z along the axis of Vzz. These counts move charge from anions to cations, so they compare only between sites with like neighbours, and to about 0.03 electron. A positive imbalance makes Vzz more positive, but uneven p orbitals, which aren't counted, often outweigh it.", "At Ta and Mn, a coarser mesh of k-points may change the gradient by up to a quarter, or by 0.04 × 10²¹ V/m² where it is small.", "At Mn the asymmetry comes out as 0.00, and 55Mn's coupling and highest NQR line as 0.235 and 0.07 MHz. Only Vzz is given as a value, and it shows only that the gradient is near zero, since in a metal so small a one may be mostly the k-mesh's noise."]}, "run_times": {"this_property": ["r²SCAN single point with electric field gradients (4 atoms, 17,496 k-points): 15 s on 16 vCPUs (AMD EPYC).", "r²SCAN single point with electric field gradients (4 atoms, 7,056 k-points): 26 s on 4 vCPUs (AMD EPYC).", "r²SCAN single point (4 atoms, 3,584 k-points): 16 s on 4 vCPUs (AMD EPYC).", "Together these used 6.8 vCPU-minutes."]}}